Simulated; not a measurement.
{"formula": "LaBiF6", "space_group": "Amm2", "property": "electronic permittivity and Born charges", "method": {"name": "HSE06 perturbation theory, with the ions held, on the structure from r²SCAN", "program": "dft", "known_error": "In our tests of HSE06 on 19 crystals without moments, the electronic permittivity was typically 2% from the measured one, and at worst 35% too low."}, "notes": ["The indices and the reflectance, at normal incidence, hold well below the gap and above the vibrations, and the polarisability is by Clausius and Mossotti's relation. A single permittivity is a mean over directions, and the single index and the reflectance follow from the mean electronic permittivity. The principal indices are listed lowest first, and the birefringence is their spread.", "Tensors have x along a and y in the plane of a and b, and a Born tensor is that of the atom at its site's listed position, with a row for each direction of the field. An element's sites are numbered in the structure's order.", "The values leave out spin–orbit coupling.", "The remaining notes are on the crystal's structure and ground state.", "Without spin–orbit coupling, the gap in r²SCAN of a compound of Pb, Bi or Po can be far wider than the real one, as it is in PbTe and Bi₂Te₃.", "With spin–orbit coupling a gap in r²SCAN is usually too narrow, so it needn't be nearer the real one than the gap without."], "caution": "Some of these results are doubtful; see the notes after them.", "structure": {"cell": {"a": 7.31, "b": 3.891, "c": 7.818}, "sites": [["La", "2a", 0, 0, 0], ["Bi", "2b", 0.5, 0, 0.4684], ["F", "2a", 0, 0, 0.6919], ["F", "2b", 0.5, 0, 0.752], ["F", "4c", 0.1796, 0, 0.3885], ["F", "4c", 0.3282, 0, 0.0594]], "relaxed_in": "r²SCAN", "starting_structure": "a calculated one, made by putting other elements into a structure from the Materials Project or the Crystallography Open Database and relaxing it with the learned potential PET-OMat"}, "values": {"electronic_permittivity": 2.91, "refractive_index": 1.71, "principal_refractive_indices": [1.668, 1.709, 1.738], "birefringence": 0.07, "reflectance_below_the_gap": 0.068, "electronic_polarisability_Å3_per_formula_unit": 10.3, "electronic_permittivity_tensor": [[2.92, 0, 0], [0, 3.02, 0], [0, 0, 2.78]], "born_charges_e": [{"site": "La", "mean": 4.19, "tensor": [[4.56, 0, 0], [0, 4.34, 0], [0, 0, 3.68]]}, {"site": "Bi", "mean": 4.62, "tensor": [[4.4, 0, 0], [0, 5.19, 0], [0, 0, 4.27]]}, {"site": "F1", "mean": -1.39, "tensor": [[-0.75, 0, 0], [0, -1.52, 0], [0, 0, -1.9]]}, {"site": "F2", "mean": -1.53, "tensor": [[-0.49, 0, 0], [0, -1.44, 0], [0, 0, -2.65]]}, {"site": "F3", "mean": -1.43, "tensor": [[-2.06, 0, -0.04], [0, -1.39, 0], [-0.07, 0, -0.86]]}, {"site": "F4", "mean": -1.51, "tensor": [[-1.8, 0, 0.1], [0, -1.9, 0], [0.13, 0, -0.84]]}]}, "ground_state": {"method": "r²SCAN", "program": "dft", "energy_above_hull_meV_per_atom": 22, "magnetic_order": "none"}, "notes_on_the_results": {"notes": ["The structure's stability wasn't tested in HSE06. In r²SCAN a vibration at Γ is imaginary, at 27i cm⁻¹."]}, "run_times": {"this_property": ["HSE06 single point (8 atoms, 24 k-points): 8 s on 16 vCPUs (AMD EPYC).", "HSE06 DFPT permittivity and Born charges with their ground state (8 atoms, 24 k-points, further k-points of its own for the field's response): 32 s on 16 vCPUs (AMD EPYC).", "Together these used 11 vCPU-minutes."]}}